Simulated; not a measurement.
{"formula": "Mg2PdGa8", "space_group": "P4/mmm", "property": "relaxed structure and formation energy", "method": {"name": "r²SCAN", "program": "dft", "known_error": "On alloys and other crystals with few anions or none in our tests, it missed measured formation enthalpies by 0.05 eV per atom and volumes by 1.5% on average. Its competing phases and elements may have used any of our builds. Put on one zero, their energies agreed within 0.13 meV per atom in nine of ten, but about one magnetic run in fifty ended in another state."}, "notes": ["A learned potential took the relaxation's first steps, and DFT finished it. No distortion of lower symmetry was looked for, except any that an order of spins or orbitals brings, so the crystal may be unstable against one.", "The hull is built from a list of measured and predicted phases of these elements, in the same method. Most of those were relaxed by a learned potential and then loosely by DFT, which in a few left the potential's cell as it was.", "In our tests the cohesive energies of 22 transition metals missed by 0.4 eV per atom on average, and a compound carries its elements' errors in proportion.", "The states at the Fermi level are averaged over about 0.1 eV.", "A label such as Ga1 counts that element's sites, in the structure's order.", "The formation energy is relative to hcp Mg, fcc Pd (ferromagnetic in r²SCAN, unlike the real metal; the moments lower that metal by about 10 meV per Pd atom) and α-Ga.", "Our list of phases has no other structure of this formula, so none was compared."], "values": {"formation_energy_eV_per_atom": -0.139, "energy_above_hull_meV_per_atom": 78, "cohesive_energy_eV_per_atom": 2.89, "band_gap_eV": 0.0, "states_at_fermi_level_per_eV_per_atom": 0.33, "unenhanced_sommerfeld_coefficient_mJ_per_K2_per_mol_of_atoms": 0.79, "density_g_per_cm3": 6.11, "volume_Å3_per_atom": 17.61, "magnetic_order": "none", "dimensions_of_bonding": 3, "is_polar": false, "nearest_neighbours_Å": {"Pd–Ga": 2.56, "Ga–Ga": 2.81, "Mg–Ga": 2.91}, "neighbours": {"Mg": "12 Ga (8 at 2.91 and 4 at 2.97 Å) [cuboctahedron]", "Pd": "8 Ga at 2.56 Å [cube]", "Ga1": "4 Mg at 2.91 Å and 8 Ga (4 at 2.97 and 4 at 3.01 Å) [cuboctahedron]", "Ga2": "8 Ga (4 at 2.81 and 4 at 3.01 Å) and 4 Mg at 2.97 Å [cuboctahedron]", "Ga3": "2 Pd at 2.56 Å, 7 Ga (2 at 2.81, 1 at 2.95 and 4 at 2.97 Å) and 2 Mg at 2.91 Å"}, "shortest_distances_of_other_pairs_Å": {"Mg–Pd": 3.49}, "lowest_mixture_of_other_formulas": [{"formula": "MgPdGa2", "space_group": "Cmcm", "share_of_atoms": 0.364, "formation_energy_eV_per_atom": -0.476, "structure_is_from": "OQMD"}, {"formula": "Mg2Ga5", "space_group": "I4/mmm", "share_of_atoms": 0.318, "formation_energy_eV_per_atom": -0.137, "structure_is_from": "the Materials Project"}, {"formula": "Ga", "share_of_atoms": 0.318}], "energy_above_that_mixture_meV_per_atom": 78}, "structure": {"cell": {"a": 4.194, "c": 11.012}, "sites": [["Mg", "2g", 0, 0, 0.317], ["Pd", "1a", 0, 0, 0], ["Ga", "2e", 0, 0.5, 0.5], ["Ga", "2h", 0.5, 0.5, 0.3038], ["Ga", "4i", 0, 0.5, 0.1339]], "relaxed_in": "r²SCAN", "before_relaxation": {"source": "a calculated one from the Alexandria database", "space_group": "P4/mmm", "cell": {"a": 4.311, "c": 10.92}, "sites": [["Mg", "2g", 0, 0, 0.3174], ["Pd", "1a", 0, 0, 0], ["Ga", "2e", 0, 0.5, 0.5], ["Ga", "2h", 0.5, 0.5, 0.3106], ["Ga", "4i", 0, 0.5, 0.1331]]}}, "notes_on_the_results": {"notes": ["The relaxed crystal is itself among the listed phases, one from Alexandria.", "No moments survive from a start with parallel spins."]}, "run_times": {"relaxation_and_ground_state": ["The learned potential PET-MAD, first guess at the structure, which DFT may not use (11 atoms): 11 s on 4 vCPUs (AMD EPYC).", "r²SCAN single point, 4 runs (11 atoms): from 9 s (196 k-points, light settings) to 14 s (196 k-points, spin-polarised, light settings) on 4 vCPUs, summing to 48 s.", "r²SCAN relaxation (11 atoms, 196 k-points, 5 steps): 7 s on 16 vCPUs (AMD EPYC).", "r²SCAN single point with band energies (11 atoms, 256 k-points, bands at 115 k-points): 9 s on 16 vCPUs (AMD EPYC).", "Together these used 8.2 vCPU-minutes."]}}